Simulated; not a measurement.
{"material": "amorphous Si₅₇H₂₆N₁₇ at 2.455 g/cm³", "nominal_atomic_percent": {"H": 26.0, "N": 17.0, "Si": 57.0}, "how_its_cells_were_made": "Learned potentials (NEPs) cooled 6 melts of about 121 atoms (starting temperature 2800 to 3100 K) at 6.1 to 100 K/ps, at the stated density. Of several coolings of each, the amorphous one of lowest energy was annealed by the learned potential PET-MAD. The amorphous ones were 6 from NEP89. VASP, in r²SCAN+rVV10 without spin, then relaxed each glass's atoms at 0 K. Springs hindered gas molecules from forming while it was hot. The density is an input. So fast a quench leaves far more dangling bonds than a real film has, and the composition may really crystallise or unmix.", "cell": "Number 5 of 6. One cell's values scatter about the glass's.", "atoms_in_the_cell": {"H": 31, "N": 21, "Si": 69}, "structure": {"method": "A learned potential's quench, last relaxed in r²SCAN+rVV10 by our DFT code.", "cubic_cell_side_angstrom": 11.525, "positions_angstrom": {"H": [[6.51, 6.86, 1.57], [9.54, 8.39, 3.53], [4.5, 1.25, 6.23], [8.29, 7.39, 1.64], [2.88, 8.43, 10.56], [1.36, 9.48, 1.17], [2.03, 9.95, 4.44], [9.73, 4.36, 6.04], [0.5, 5.2, 4.44], [7.6, 8.82, 3.53], [2.4, 3.1, 4.56], [8.03, 6.44, 4.38], [1.28, 5.21, 1.68], [2.61, 5.99, 4.18], [11.04, 2.88, 5.75], [7.33, 1.49, 2.84], [8.53, 3.77, 8.03], [9.75, 4.05, 4.37], [8.09, 7.91, 10.99], [8.59, 2.68, 5.32], [7.75, 5.29, 0.57], [1.51, 5.2, 6.12], [9.41, 10.59, 4.8], [9.44, 9.92, 9.37], [6.53, 1.26, 7.64], [7.02, 3.6, 6.57], [5.71, 4.91, 0.7], [5.27, 6.16, 7.05], [0.26, 1.11, 1.72], [2.4, 7.11, 2.02], [2.32, 3.23, 2.0]], "N": [[6.17, 7.98, 5.84], [6.39, 2.36, 0.57], [11.43, 9.57, 5.88], [11.04, 3.48, 2.26], [10.16, 6.05, 2.94], [10.87, 8.09, 8.12], [7.88, 5.7, 9.63], [11.39, 10.34, 3.13], [8.19, 3.9, 2.38], [7.13, 8.13, 8.56], [8.83, 10.85, 2.33], [8.01, 6.05, 6.95], [5.64, 7.19, 10.66], [10.28, 1.29, 3.88], [10.67, 8.34, 1.27], [9.01, 1.67, 0.74], [7.19, 6.25, 3.85], [10.77, 10.99, 0.41], [8.71, 8.87, 6.49], [0.8, 7.77, 3.91], [10.44, 6.85, 5.74]], "Si": [[1.68, 7.25, 10.47], [2.74, 5.31, 11.07], [2.79, 4.61, 6.61], [5.95, 9.88, 1.14], [6.27, 3.53, 5.28], [3.94, 6.4, 7.68], [11.25, 6.44, 4.26], [9.89, 1.98, 5.43], [4.62, 4.71, 2.71], [10.34, 1.53, 9.24], [9.95, 11.17, 3.58], [9.77, 4.37, 2.95], [6.76, 1.37, 10.62], [3.29, 1.79, 11.12], [0.46, 3.09, 8.79], [7.22, 7.23, 9.99], [4.43, 4.92, 5.01], [2.46, 11.24, 0.49], [0.88, 7.2, 8.25], [5.41, 1.43, 5.05], [2.44, 7.43, 4.47], [3.88, 2.6, 9.0], [10.35, 8.39, 6.52], [0.25, 0.47, 10.87], [8.09, 10.49, 6.87], [11.19, 5.24, 8.59], [2.54, 7.98, 6.76], [4.22, 8.57, 3.51], [0.02, 1.95, 2.89], [10.7, 5.48, 10.91], [4.49, 6.15, 9.86], [8.53, 4.8, 10.95], [3.56, 6.4, 1.42], [5.46, 7.6, 0.82], [5.49, 1.08, 8.72], [2.03, 1.72, 4.13], [11.05, 7.72, 11.24], [2.1, 0.54, 6.15], [5.42, 3.64, 11.5], [5.74, 6.95, 4.51], [0.24, 10.97, 6.92], [5.24, 9.45, 5.4], [3.73, 2.79, 1.73], [10.71, 9.15, 9.48], [4.05, 1.04, 3.2], [0.4, 4.25, 0.96], [3.48, 10.15, 6.73], [7.33, 10.69, 10.97], [9.14, 11.44, 0.73], [7.75, 2.35, 1.71], [7.36, 10.17, 2.97], [9.74, 0.54, 7.23], [3.98, 10.52, 2.11], [5.5, 4.18, 9.2], [9.57, 7.54, 2.31], [4.65, 10.44, 8.68], [6.76, 11.12, 5.03], [6.91, 4.61, 3.34], [7.51, 4.86, 8.16], [2.94, 10.02, 10.15], [1.18, 2.69, 10.97], [0.64, 9.43, 4.34], [8.77, 2.44, 10.63], [7.49, 7.7, 6.93], [11.47, 9.83, 1.49], [9.71, 5.63, 6.75], [6.85, 9.82, 8.8], [2.23, 2.49, 7.45], [0.96, 10.62, 9.14]]}}, "density": {"method": "It's an input.", "g_per_cm3": 2.45}, "pressure": {"method": "The static pressure at that density, in r²SCAN+rVV10 by our DFT code.", "known_error": "It was within 1.5 GPa of VASP's in 19 films. It depends on the quench, and isn't a prediction of a deposited film's stress.", "gpa": 5.7}, "thermal_conductivity": {"method": "Calculated by the harmonic theory of Allen and Feldman, in r²SCAN+rVV10 without spin, by our plane-wave PAW DFT code. That relaxed the cell's atoms again at its volume, to 0.003 eV/Å, and found its force constants by perturbation theory, at 500 eV and the k-point (¼, ¼, ¼). They were interpolated to 4×4×4 wavevectors, with the long-ranged forces of the Born charges. A mode's diffusivity sums its couplings to the others by the heat flux, and we gave that sum's delta function a Gaussian's standard deviation of 1.3 meV, which is four spacings of the lower half of the modes. The modes have Bose–Einstein statistics, and the structure is frozen at every temperature. Anharmonicity, the long free paths of sound waves, any electrons' heat and a film's interfaces are left out.", "known_error": "It failed its check, and can read far too low. For 17 films of silicon nitride, silicon and carbon at room temperature, it gave a median 0.7 of the measured value, and 0.4 to 1.0 for eight in ten. It told them apart no better than one constant does. Hydrogenated silicon came out at a third of the measured value, and a bulk diamond-like carbon at under a tenth. Three carbon films read 0.8 to 1.5 at room temperature, and 0.4 to 0.9 at 100 K.", "cautions": ["Some of these results are doubtful; see the notes after them."], "at_300_k_w_per_m_k": 0.701, "along_x_y_and_z_at_300_k_w_per_m_k": [0.609, 0.753, 0.743], "by_temperature_w_per_m_k": {"100 K": 0.384, "150 K": 0.518, "200 K": 0.604, "250 K": 0.662, "300 K": 0.701, "400 K": 0.751, "500 K": 0.779, "600 K": 0.796}, "notes_on_the_results": {"cautions": ["In this cell, halving or doubling the Gaussian changes the value at 100 K by 14%."]}}, "dielectric_response": {"method": "Perturbation theory in r²SCAN+rVV10 by our DFT code, on a shifted 2×2×2 mesh, with the ions' part from the harmonic modes at Γ. One soft mode can dominate that part in a cell.", "known_error": "These weren't checked against measurements, and defect levels in a quenched cell's gap can inflate them. In 16 cells the electronic constant was a median 7% above that of a method in VASP, and the static one 11%.", "electronic_dielectric_constant": 10.6, "static_dielectric_constant": 13.9, "mean_born_charges_e": {"H": -0.64, "N": -3.1, "Si": 1.23}}, "run_times": ["r²SCAN+rVV10 relaxation, perturbation theory with a field and Allen–Feldman sums in our DFT code (121 atoms): 825 s on 16 vCPUs (AMD EPYC)."]}